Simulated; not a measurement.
{"material": "Ccce AuSn₄(010) on Pm-3m YPt₃(100)", "family": "joints between two conductors", "design": {"substrate": "YPt3", "film": "AuSn4", "fit": 1}, "method": "One abrupt interface between two stoichiometric slabs in vacuum, at 0 K, with the film strained to the substrate. Indices are on the axes of each space group's standard setting. Each crystal was relaxed beforehand in r²SCAN+rVV10 in VASP. The learned potential PET-MAD ranked its faces and endings, and with D3 chose the arrangement, and but for magnetic metals and some other magnets set the film's thinning and inner displacements and each slab's far face, which DFT holds as they are. r²SCAN+rVV10 in our DFT code (PAW, 480 eV, dipole correction) relaxed up to 6 Å on each side of the interface, and the same atoms of each slab alone, for up to three pairs of endings. The values are those of the pair with the highest work of separation less the cost of its two cuts, which is the potential's less what the bare slabs gain in DFT. That pair's bare substrate is then looked up in a table, made once beforehand, of the slabs that this library's calculations relaxed for the same cut of that face. The lowest in the same cell and on the same k-mesh is taken, unless one on another mesh, or in a smaller cell that tiles this one, is clearly lower. Any with more paired anions is passed over. The table's slab is run as it stands, in this cell and on this k-mesh, and here it's 0.17 J/m² lower than the search's own. So the work of separation, the substrate's bare levels and the contact potential are that slab's. The bare film is the search's own, and may not be its lowest.", "check_against_measurements": {"summary": "The works were compared with published values for 30 pairs. The 6 pairs of solid elements, whose values rest on estimated surface energies, were 0.27 J/m² off (root mean square), but the 24 of a metal on a carbide, nitride or boride, mostly measured as liquid drops and then raised by 28% (the median by which the solid metals' calculated surface energies exceed their liquids' measured surface tensions), were 1.3 J/m² too high on average, and their differences hardly beat predicting none (1.15 against 1.26 J/m²). The work functions of 41 faces, nearly all of elements, were 0.31 eV off, and 0.11 eV too low on average. Works between other compounds, and the distance, are unchecked. About a fifth of the library was added after this comparison: most of its magnets, ordered alloys and semimetals, every crystal of over 24 atoms, and those with Pr, Nd or a noble gas.", "properties": {"work of separation": {"bar": "missed, with an error in a change of 1.18 J/m², against a bar of 0.45 and 1.44 for predicting no change", "least_change_taken_as_resolved": "1.45 J/m²"}, "contact potential": {"bar": "missed, with an error in a change of 0.41 eV, against a bar of 0.30 and 0.82 for predicting no change", "least_change_taken_as_resolved": "0.45 eV"}}}, "warnings": ["Nothing tests how far the two crystals would react in time, or whether this interface could be grown. Other faces, endings or oxygen contents can give very different values."], "caution": "Some of these results are doubtful; see the notes after them.", "substrate": {"formula": "YPt3", "space_group": "Pm-3m", "lattice_lengths_A": [4.088, 4.088, 4.088], "face": "(100)", "cells_in_the_ending": 1, "outer_planes_before_relaxing": "Pt₂, YPt at 2.0 Å", "on_the_relaxed_bare_face": "each element's outermost atom lies at a depth of 0.0 Å for Pt and 2.0 Å for Y", "bare_work_function_eV": 5.17}, "film": {"formula": "AuSn4", "space_group": "Ccce", "lattice_lengths_A": [6.533, 11.803, 6.516], "face": "(010)", "cells_in_the_ending": 1, "outer_planes_before_relaxing": "Au, Sn₄ at 1.5 Å (the cut goes through a plane of Au₂, and leaves it partly filled, with Au)", "on_the_relaxed_bare_face": "each element's outermost atom lies at a depth of 0.0 Å for Au and 0.4 Å for Sn", "note": "The lattice lengths are the unstrained crystal's, and the bare levels the strained film's.", "bare_work_function_eV": 4.29}, "fit": "2 cells of AuSn₄(010) on 5 of YPt₃(100), with [10-1] along [012], in 83.6 Å² and 100 atoms; the film is strained by −0.8% and −1.1% in the plane and +1.2% along its normal", "values": {"work_of_separation_J_per_m2": 2.88, "shortest_distance_across_A": 2.65, "contact_potential_eV": -0.88}, "standard_errors": {}, "definitions": {"work_of_separation_J_per_m2": "The energy to part the interface into two relaxed slabs, with the film still strained.", "shortest_distance_across_A": "The shortest distance between an atom of the substrate and one of the film.", "contact_potential_eV": "The film's work function less the substrate's, on the bare faces that join."}, "search": ["the learned potential PET-MAD, with D3's dispersion, relaxed 32 placings of 2 pairs of endings, and has a work of separation of 3.33 J/m² for this one, against its own bare slabs", "YPt₃ ends, before relaxing and in one cell of its face, in Pt₂, YPt at 2.0 Å", "AuSn₄ ends, before relaxing and in one cell of its face, in Au, Sn₄ at 1.5 Å (the cut goes through a plane of Au₂, and leaves it partly filled, with Au)"], "other_endings": ["with YPt₃ ending in YPt, Pt₂ at 2.0 Å, the search's own cells rank 0.93 J/m² behind in the same DFT, and that pair was taken no further"], "bonding": "shortest distance across 2.65 Å (Sn–Pt, the film's atom first); contacts within 1.17 times their covalent radii and 0.7 Å of both atoms' shortest: Sn–Pt 38.3 per nm² at 2.65–3.13 Å, Au–Pt 4.8 per nm² at 2.99–3.05 Å", "structure": {"cell_A": [[4.088, 8.176, 0.0], [-8.176, 4.088, 0.0], [0.0, 0.0, 35.84]], "symbols": "Y Pt Pt Pt Y Pt Pt Pt Y Pt Pt Pt Y Pt Pt Pt Y Pt Pt Pt Y Pt Pt Pt Y Pt Pt Pt Y Pt Pt Pt Y Pt Pt Pt Y Pt Pt Pt Y Pt Pt Pt Y Pt Pt Pt Y Pt Pt Pt Y Pt Pt Pt Y Pt Pt Pt Au Sn Sn Sn Sn Sn Sn Sn Sn Au Au Sn Sn Sn Sn Sn Sn Sn Sn Au Au Sn Sn Sn Sn Sn Sn Sn Sn Au Au Sn Sn Sn Sn Sn Sn Sn Sn Au", "substrate_atoms": 60, "positions_from_the_learned_potential_A": [[-4.09, 4.09, 7.02], [-2.05, 6.13, 7.33], [-4.09, 6.13, 9.21], [-2.04, 4.09, 9.21], [-4.09, 4.09, 11.27], [-2.04, 6.13, 11.3], [-4.08, 6.14, 13.31], [-2.04, 4.08, 13.31], [-4.09, 4.09, 15.33], [-2.04, 6.13, 15.35], [-4.09, 6.14, 17.41], [-2.03, 4.11, 17.42], [-4.09, 8.18, 7.02], [-2.05, 10.22, 7.33], [-4.09, 10.22, 9.21], [-2.04, 8.18, 9.21], [-4.09, 8.18, 11.27], [-2.04, 10.22, 11.3], [-4.09, 10.22, 13.32], [-2.04, 8.18, 13.31], [-4.08, 8.18, 15.36], [-2.05, 10.22, 15.35], [-4.1, 10.25, 17.47], [-2.05, 8.17, 17.56], [4.09, 8.18, 7.02], [-6.14, 6.13, 7.33], [0.0, 2.05, 9.21], [-6.13, 4.09, 9.21], [-0.0, 0.0, 11.27], [-6.13, 6.13, 11.3], [0.0, 2.05, 13.31], [-6.14, 4.09, 13.31], [0.0, 0.02, 15.35], [-6.13, 6.14, 15.35], [-0.01, 2.05, 17.55], [-6.14, 4.06, 17.42], [-0.0, 4.09, 7.02], [2.04, 6.13, 7.33], [0.0, 6.13, 9.21], [2.04, 4.09, 9.21], [-0.0, 4.09, 11.27], [2.04, 6.13, 11.3], [0.0, 6.13, 13.32], [-6.13, 8.18, 13.32], [0.0, 4.07, 15.36], [2.04, 6.13, 15.37], [-0.0, 6.1, 17.48], [2.05, 4.1, 17.48], [-0.0, 8.18, 7.02], [-2.05, 2.05, 7.33], [-4.09, 2.05, 9.21], [2.04, 8.18, 9.21], [-0.0, 8.18, 11.27], [-2.04, 2.05, 11.3], [-0.0, 10.21, 13.31], [2.04, 8.17, 13.32], [-0.02, 8.17, 15.36], [-2.04, 2.04, 15.35], [-0.0, 10.21, 17.41], [2.03, 8.17, 17.45], [-6.58, 5.26, 28.82], [-4.29, 4.11, 28.29], [-0.7, 2.31, 28.31], [0.7, 9.61, 28.34], [-1.6, 4.99, 28.36], [-5.23, 4.59, 25.5], [0.24, 1.85, 25.51], [-3.17, 1.87, 25.45], [-1.81, 4.59, 25.46], [0.57, 4.24, 23.92], [2.62, 8.33, 23.91], [0.19, 8.64, 22.34], [-1.19, 5.94, 22.28], [-3.78, 3.85, 22.42], [-1.06, 2.53, 22.22], [-1.9, 10.33, 19.36], [-2.2, 6.03, 19.33], [-6.05, 6.01, 19.26], [-2.14, 2.21, 19.3], [-4.13, 4.11, 19.79], [-0.45, 7.3, 28.82], [1.84, 6.16, 28.29], [-2.74, 8.45, 28.31], [-5.43, 7.56, 28.34], [-3.65, 11.13, 28.36], [0.9, 6.64, 25.5], [-1.81, 7.99, 25.51], [-5.22, 8.0, 25.45], [-3.85, 10.72, 25.46], [-1.47, 10.37, 23.92], [-3.51, 6.28, 23.91], [-5.92, 6.63, 22.26], [-7.3, 3.93, 22.31], [2.32, 5.92, 22.36], [-3.13, 8.65, 22.28], [0.16, 4.16, 19.53], [3.91, 8.11, 19.45], [0.07, 8.06, 19.38], [-4.15, 8.35, 19.42], [2.02, 6.15, 19.68]], "relaxed_positions_A": [[-4.09, 4.09, 7.02], [-2.05, 6.13, 7.33], [-4.09, 6.13, 9.21], [-2.04, 4.09, 9.21], [-4.09, 4.09, 11.27], [-2.04, 6.13, 11.3], [-4.09, 6.14, 13.31], [-2.04, 4.09, 13.31], [-4.08, 4.09, 15.31], [-2.04, 6.14, 15.34], [-4.09, 6.13, 17.36], [-2.05, 4.1, 17.38], [-4.09, 8.18, 7.02], [-2.05, 10.22, 7.33], [-4.09, 10.22, 9.21], [-2.04, 8.18, 9.21], [-4.09, 8.18, 11.27], [-2.04, 10.22, 11.3], [-4.09, 10.23, 13.31], [-2.05, 8.18, 13.32], [-4.09, 8.19, 15.35], [-2.05, 10.22, 15.34], [-4.1, 10.28, 17.47], [-2.06, 8.17, 17.5], [4.09, 8.18, 7.02], [-6.14, 6.13, 7.33], [0.0, 2.05, 9.21], [-6.13, 4.09, 9.21], [-0.0, 0.0, 11.27], [-6.13, 6.13, 11.3], [-0.0, 2.05, 13.31], [-6.14, 4.09, 13.31], [-0.01, 0.02, 15.34], [-6.14, 6.15, 15.34], [-0.02, 2.05, 17.52], [-6.11, 4.1, 17.35], [-0.0, 4.09, 7.02], [2.04, 6.13, 7.33], [0.0, 6.13, 9.21], [2.04, 4.09, 9.21], [-0.0, 4.09, 11.27], [2.04, 6.13, 11.3], [0.0, 6.13, 13.32], [-6.13, 8.18, 13.32], [-0.0, 4.08, 15.35], [2.04, 6.13, 15.38], [-0.01, 6.09, 17.48], [2.05, 4.12, 17.45], [-0.0, 8.18, 7.02], [-2.05, 2.05, 7.33], [-4.09, 2.05, 9.21], [2.04, 8.18, 9.21], [-0.0, 8.18, 11.27], [-2.04, 2.05, 11.3], [-0.0, 10.21, 13.31], [2.04, 8.17, 13.32], [-0.01, 8.17, 15.35], [-2.05, 2.04, 15.34], [-0.01, 10.22, 17.37], [2.01, 8.18, 17.44], [-6.52, 5.22, 28.97], [-4.23, 4.07, 28.44], [-0.64, 2.28, 28.46], [0.76, 9.57, 28.49], [-1.55, 4.95, 28.51], [-5.17, 4.56, 25.65], [0.29, 1.81, 25.66], [-3.12, 1.83, 25.6], [-1.75, 4.55, 25.61], [0.63, 4.2, 24.07], [2.67, 8.29, 24.06], [0.2, 8.59, 22.42], [-1.13, 5.83, 22.43], [-3.73, 3.81, 22.57], [-0.96, 2.48, 22.36], [-1.91, 10.37, 19.27], [-2.23, 6.0, 19.3], [-6.05, 6.02, 19.21], [-2.2, 2.25, 19.28], [-4.19, 4.14, 19.98], [-0.39, 7.26, 28.97], [1.9, 6.12, 28.44], [-2.69, 8.41, 28.46], [-5.37, 7.53, 28.49], [-3.59, 11.09, 28.51], [0.96, 6.6, 25.65], [-1.75, 7.95, 25.66], [-5.16, 7.96, 25.6], [-3.8, 10.68, 25.61], [-1.42, 10.34, 24.07], [-3.46, 6.24, 24.06], [-5.84, 6.62, 22.38], [-7.27, 3.88, 22.41], [2.34, 5.91, 22.43], [-3.1, 8.59, 22.38], [0.16, 4.14, 19.58], [3.88, 8.15, 19.51], [0.02, 8.06, 19.4], [-4.15, 8.37, 19.44], [1.99, 6.17, 19.7]], "largest_force_eV_per_A": 0.041}, "notes_on_the_results": {"warnings": ["The joined cell has rearranged, moving an atom of Au in AuSn₄ by 2.8 Å, and another search could end elsewhere.", "Alone, the slab of YPt₃ has rearranged, moving an atom of Pt by 2.6 Å. Its bare levels are that slab's, and the work is measured against it.", "The method joins the film to the table's slab again only where under 0.5 J/m² of work is left, so this joined cell is the search's own, and may not be the lowest. A lower one would have a higher work, and could have another line-up and dipole.", "The comparison with measurements had each search's own bare slabs and joined cell, so it doesn't test a work that is found this way."]}, "run_times": ["structure search with the learned potential PET-MAD and D3 (100 atoms): 200 s on 16 vCPUs (Intel Xeon).", "r²SCAN+rVV10 relaxation of a slab in our DFT code, 5 runs (40 to 100 atoms): 60 to 260 s each on 16 vCPUs (AMD EPYC, Intel Xeon).", "r²SCAN+rVV10 single point of a slab in our DFT code, 5 runs (40 to 100 atoms): 53 to 398 s each on 16 vCPUs (AMD EPYC, Intel Xeon).", "r²SCAN+rVV10 single point of the table's slab in our DFT code (60 atoms): 70 s on 16 vCPUs (Intel Xeon)."]}